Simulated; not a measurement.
{"formula": "Na5NbO5", "space_group": "C2/c", "property": "dielectric response", "method": {"name": "r²SCAN perturbation theory, at 0 K", "program": "dft", "known_error": "In our tests against measurements, in r²SCAN, electronic permittivities under 5, in transition metals' compounds, were typically 10% off (4 crystals), and static ones under 20 were 4% off (85, mostly measured at room temperature)."}, "notes": ["The indices and the reflectance, at normal incidence, hold well below the gap and above the vibrations, and the polarisability is by Clausius and Mossotti's relation. A single permittivity is a mean over directions, and the single index and the reflectance follow from the mean electronic permittivity. The principal indices are listed lowest first, and the birefringence is their spread.", "Tensors have x along a and y in the plane of a and b, and a Born tensor is that of the atom at its site's listed position, with a row for each direction of the field. An element's sites are numbered in the structure's order.", "The listed frequencies are harmonic, at Γ and transverse, with each degenerate set given once. Stability away from Γ wasn't calculated.", "The remaining notes are on the crystal's structure and ground state.", "In a wide-gap oxide of Ti, V, Nb, Ta, Mo or W, the gap in r²SCAN is typically 0 to 15% below the measured edge of absorption, by our tests."], "caution": "The crystal's structure or ground state is in some doubt; see the notes after the results.", "structure": {"cell": {"a": 6.268, "b": 10.183, "c": 9.991, "beta": 106.73}, "sites": [["Na", "4e", 0, 0.1689, 0.25], ["Na", "8f", 0.1656, 0.3416, 0.0783], ["Na", "8f", 0.1707, 0.1147, 0.5498], ["Nb", "4e", 0, 0.5918, 0.25], ["O", "4e", 0, 0.406, 0.25], ["O", "8f", 0.132, 0.3295, 0.6182], ["O", "8f", 0.2027, 0.1072, 0.1044]], "relaxed_in": "r²SCAN", "starting_structure": "a measured one from the Crystallography Open Database"}, "values": {"static_permittivity": 7.5, "electronic_permittivity": 2.85, "ionic_permittivity": 4.65, "refractive_index": 1.69, "principal_refractive_indices": [1.641, 1.678, 1.74], "birefringence": 0.099, "reflectance_below_the_gap": 0.065, "electronic_polarisability_Å3_per_formula_unit": 13.9, "static_permittivity_tensor": [[8.22, 0, 1.46], [0, 6.59, 0], [1.46, 0, 7.67]], "electronic_permittivity_tensor": [[2.9, 0, 0.1], [0, 2.69, 0], [0.1, 0, 2.94]], "born_charges_e": [{"site": "Na1", "mean": 1.01, "tensor": [[1.26, 0, -0.02], [0, 0.99, 0], [-0.05, 0, 0.76]]}, {"site": "Na2", "mean": 1.0, "tensor": [[0.85, -0.18, -0.05], [-0.19, 1.06, 0.01], [-0.03, -0.08, 1.1]]}, {"site": "Na3", "mean": 1.07, "tensor": [[1.1, -0.15, 0.05], [-0.14, 1.04, -0.11], [0.06, -0.05, 1.07]]}, {"site": "Nb", "mean": 4.3, "tensor": [[4.76, 0, 0.78], [0, 3.15, 0], [0.74, 0, 5.01]]}, {"site": "O1", "mean": -1.73, "tensor": [[-1.06, 0, -0.12], [0, -2.98, 0], [-0.12, 0, -1.14]]}, {"site": "O2", "mean": -1.87, "tensor": [[-2.07, 0.54, 0.68], [0.57, -1.38, -0.48], [0.69, -0.61, -2.17]]}, {"site": "O3", "mean": -1.99, "tensor": [[-2.36, 0.12, -0.99], [0.11, -1.3, 0.05], [-1.01, 0.13, -2.32]]}], "infrared_active_frequencies_cm-1": [123, 127, 131, 153, 157, 172, 199, 199, 213, 214, 225, 228, 250, 269, 269, 275, 285, 307, 310, 332, 356, 377, 395, 405, 475, 484, 513, 601, 656, 738], "permittivity_that_each_adds": [0.0, 0.03, 0.2, 0.32, 0.29, 0.19, 0.14, 0.12, 0.01, 0.11, 0.02, 0.06, 0.08, 0.23, 0.18, 0.02, 0.09, 0.01, 0.43, 0.04, 0.2, 0.47, 0.35, 0.21, 0.3, 0.01, 0.0, 0.32, 0.2, 0.0], "other_optical_frequencies_cm-1": [90, 101, 111, 128, 130, 143, 162, 173, 185, 192, 208, 218, 222, 232, 245, 246, 268, 271, 280, 284, 307, 309, 348, 380, 380, 407, 442, 468, 510, 515, 642, 688, 742], "highest_polar_longitudinal_frequency_cm-1": 751}, "ground_state": {"method": "r²SCAN", "program": "dft", "energy_above_hull_meV_per_atom": 0, "magnetic_order": "none"}, "notes_on_the_results": {"notes": ["Of the 4.65 that the ions add to the mean permittivity, 0.47 comes from the vibration at 377 cm⁻¹ (kinetic energy 57% O, 27% Nb and 16% Na) and 0.43 from that at 310 cm⁻¹ (69% Na and 29% O). The lowest vibration that adds 0.1 or more is at 131 cm⁻¹ (56% O and 43% Na), and adds 0.20. The polar vibrations' mean frequency, weighted by what each adds and taken over inverse squares, is 242 cm⁻¹.", "The lowest optical vibration's kinetic energy is 54% O, 33% Na and 13% Nb, and the highest one's 100% O.", "The structure's symmetry forbids piezoelectricity.", "The remaining notes are on the crystal's structure and ground state.", "Learned potentials relaxed some other structures of this formula and put them higher, and DFT didn't calculate them, so one may still be lower."]}, "run_times": {"this_property": ["r²SCAN DFPT Γ-point phonons, permittivity and Born charges with their ground state (22 atoms, 45 k-points, further k-points of its own for the field's response): 50 s on 16 vCPUs (AMD EPYC)."]}}